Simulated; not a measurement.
{"step": "CH* + O* → OH* + C*", "face": "Pt(111)", "about": "Part of a network of reactions for the thermal atomic layer deposition of Pt on itself. The slab was cut from the crystal at rev-vdW-DF2's lattice (a = 3.954 Å), and is 6.8 Å thick, with its lowest 50% of atoms held. In rev-vdW-DF2's tests of this slab with Cl, CO and an adatom, a finer k-mesh than the energies' moved an energy of adsorption by up to 0.02 eV (1.5%), a wider cell (where the site was the same) by 0.03 eV (1.7%), and more held layers by 0.04 eV (2.7%), where the percentages are of those energies' mean size.", "method": "Plane-wave PAW DFT in our DFT code. rev-vdW-DF2 made the structures and vibrations, from starts that learned potentials proposed, and r²SCAN+rVV10, optB88-vdW and RPBE are single points on those structures. optB88-vdW is close kin to rev-vdW-DF2, so their agreement shows little, and RPBE has no dispersion, so it binds large fragments too weakly. A star marks what is adsorbed. Each fragment is alone in its cell on a clean face, where a film that grows is crowded and rough. Energies are electronic, with no zero-point energy unless they say so. The slab is Pt76, with its lowest 38 atoms held, in a cell of 1.29 nm² by 22.5 Å, with a dipole correction. Its k-mesh is 2×2 shifted for structures and 3×3 shifted for energies, which are extrapolated from a Gaussian smearing of 0.2 eV. Each energy had a search for lower electronic states. rev-vdW-DF2's also tested for a magnet, and the other methods have spin only where it found one. Wavenumbers are with the slab held still, so by the reduced mass the stretch of a bond to one of its atoms is too low, by up to about half where that atom is much the lighter. Reactants and products are each at their lowest found, and apart, from runs that aren't among those timed here. Atoms count as bonded within 1.22 times the sum of their covalent radii plus 0.1 Å, and hollows of different stacking aren't told apart.", "search": "The learned potential PET-MAD began 18 scans and 40 guesses with the bonds half made, and refined the lowest, which it also tried at 24 other places. Another learned potential climbed from 32 copies of the lowest tops. DFT tried 3 of the lowest paths, and a lower one may exist. Moves between sites and conformers are taken to be faster than the step. One calculator jumped between all these structures, which is the likely cause of any warning on its trajectory's energy.", "known_errors": ["Against 15 barriers of small molecules on Ru, Rh, Ir and NiAl, derived from measurements (three are those of functionals that match molecular beams, one of them RPBE), the mean absolute error was 0.41 eV (46% of the mean size) in rev-vdW-DF2, 0.50 (55%) in r²SCAN+rVV10, 0.35 (39%) in optB88-vdW and 0.16 (18%) in RPBE. On average rev-vdW-DF2 put the 7 from the gas 0.56 eV (77%) too low, the 5 splittings on the surface 0.29 eV (31%) too low and the 3 recombinations 0.28 eV (22%) too high. In rev-vdW-DF2, 29 differences between them of over 0.2 eV (0.87 on average) were 58% off, and 86% had the right sign. So rev-vdW-DF2 missed our pass mark (0.2 eV and 25%, with differences under 50% off and 85% right in sign). RPBE met it. Trends between faces are barely tested. No measured case had a halogen, a precursor or a large ligand, or was on Mo or a silicide.", "A random 162 steps were searched again on PET-MAD alone, about three times as hard and from another seed. In rev-vdW-DF2 its top was over 0.1 eV lower (about 14% of a typical barrier) in 24, and that much higher in 11. Only 10 of the lower ones were converged saddles that lead to the products, and those were at most 0.5 eV lower.", "As a test of the program alone, VASP made r²SCAN+rVV10 single points on the same structures for 1099 steps of smaller fragments without spin. Its barriers differed from our DFT code's by a mean 0.004 eV (0.6% of their mean size), and by at most 0.03."], "outcome": "The top is a saddle that was converged on DFT's forces, with a negative curvature along its mode. DFT relaxations from its two sides gave the structures before and after it. Those could stop at 0.05 eV/Å, so either may be a shelf and no true minimum.", "top_above_the_reactants_eV": {"rev-vdW-DF2": 1.98, "r²SCAN+rVV10": 2.14, "optB88-vdW": 2.03, "RPBE": 1.99, "range": "0.16 eV, 8% of their mean size (0.16 eV without RPBE)"}, "reaction_energy_eV": {"rev-vdW-DF2": 0.48, "r²SCAN+rVV10": 0.44, "optB88-vdW": 0.51, "RPBE": 0.51, "range": "0.07 eV, 14% of their mean size (0.07 eV without RPBE)", "signs": "agree"}, "rates": {"about": "By transition-state theory, at kT/h over the highest in free energy of the top and the two sides, with no tunnelling, diffusion or count of equivalent paths. Where two fragments meet, a constant is per site, and is to be multiplied by both coverages. The adsorbate's atoms vibrate harmonically on a rigid slab, with imaginary modes and those under 50 cm⁻¹ raised to that, which understates the entropy of what is loosely bound.", "°C": [200, 300, 400], "forward": {"rev-vdW-DF2_zero_point_change_to_the_top_eV": -0.14, "rev-vdW-DF2_prefactor_over_the_top_at_300_°C_per_s": "1.5e+13", "log10_rate_constant_per_s": {"rev-vdW-DF2": [-6.5, -3.0, -0.6], "r²SCAN+rVV10": [-8.3, -4.5, -1.8], "optB88-vdW": [-7.1, -3.5, -1.0], "RPBE": [-6.6, -3.1, -0.6], "range": [1.8, 1.5, 1.2], "range_without_RPBE": [1.8, 1.5, 1.2]}}, "backward": {"rev-vdW-DF2_zero_point_change_to_the_top_eV": -0.15, "rev-vdW-DF2_prefactor_over_the_top_at_300_°C_per_s": "6.2e+12", "log10_rate_constant_per_s": {"rev-vdW-DF2": [-1.6, 0.9, 2.7], "r²SCAN+rVV10": [-3.8, -0.9, 1.2], "optB88-vdW": [-1.9, 0.7, 2.6], "RPBE": [-1.4, 1.1, 2.8], "range": [2.4, 2.0, 1.6], "range_without_RPBE": [2.2, 1.8, 1.5]}}}, "in_rev-vdW-DF2": {"apart": {"CH*": "C to 3 Pt", "O*": "O to 3 Pt", "C*": "C to 3 Pt", "OH*": "O to 2 Pt"}, "along_the_path": {"before": {"eV_against_the_top_on_the_structures_mesh": -1.77, "parting_C1–H2_Å": 1.1, "forming_H2–O3_Å": 3.23, "bonded": "C to 3 Pt; O to 3 Pt"}, "top": {"eV_against_the_top_on_the_structures_mesh": 0.0, "parting_C1–H2_Å": 1.33, "forming_H2–O3_Å": 1.34, "bonded": "C to 3 Pt; O to 2 Pt"}, "after": {"eV_against_the_top_on_the_structures_mesh": -1.21, "parting_C1–H2_Å": 2.65, "forming_H2–O3_Å": 0.98, "bonded": "C to 3 Pt; O to 2 Pt"}}, "at_the_top": {"bonds_to_the_slab_Å": {"C1–Pt(s)": [1.96, 1.96, 2.05], "O3–Pt(s)": [2.02, 2.18]}, "own_bonds_Å": {"C1–H2": 1.33}, "bader_charge_e": -0.74, "bader_charges_e": {"C1": -0.38, "H2": 0.38, "O3": -0.74}, "work_function_eV": {"clean": 5.95, "with_it": 5.96}, "d_band_centre_of_the_bonded_atoms_when_clean_eV": -2.18, "largest_move_of_a_slab_atom_Å": 0.21, "wavenumbers_cm-1": "1622i 236 284 438 441 527 607 1017 1503", "structure_Å": "C1 0.00 0.00 1.08; H2 -1.00 -0.42 1.86; O3 -2.03 -1.22 1.55; Pt(s) 1.74 0.14 0.19; Pt(s) -0.53 -1.67 0.03; Pt(s) -0.91 1.38 0.03; Pt(s) -3.16 -0.36 0.11"}}, "run_times": ["a search for a fragment's poses with the learned potential PET-MAD (78 atoms): 88 s on 16 vCPUs (Intel Xeon).", "a search for a step's saddles with the learned potential PET-MAD (79 atoms): 777 s on 16 vCPUs (AMD EPYC).", "rev-vdW-DF2 search for a saddle and its ends in our DFT code, with the learned potential PET-MAD choosing the steps (79 atoms): 1,573 s on 16 vCPUs (Intel Xeon).", "rev-vdW-DF2 relaxation of a slab in our DFT code (76 atoms): 85 s on 16 vCPUs (Intel Xeon).", "rev-vdW-DF2 single point on a slab in our DFT code, with a search for lower electronic states, 3 runs (76 to 79 atoms): 46 to 1,607 s each on 16 vCPUs (AMD EPYC, Intel Xeon).", "r²SCAN+rVV10 single point on a slab in our DFT code, with a search for lower electronic states, 2 runs (76 to 79 atoms): 205 to 208 s each on 16 vCPUs (AMD EPYC).", "optB88-vdW single point on a slab in our DFT code, with a search for lower electronic states, 2 runs (76 to 79 atoms): 71 to 94 s each on 16 vCPUs (AMD EPYC).", "RPBE single point on a slab in our DFT code, with a search for lower electronic states, 2 runs (76 to 79 atoms): 46 to 78 s each on 16 vCPUs (AMD EPYC).", "searches for saddles and their ends with a learned potential, and not DFT (79 atoms): 17 s on one shared H100.", "rev-vdW-DF2 force constants of an adsorbate by finite differences in our DFT code (79 atoms): 1,147 s on 16 vCPUs (Intel Xeon)."]}